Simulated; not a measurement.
{"formula": "C40H24CuN6O6", "space_group": "P-1", "property": "magnetic ground state among collinear orders", "method": {"name": "r²SCAN+rVV10", "program": "dft", "known_error": "On insulators without a U in our tests, it told rightly whether a magnet has a net moment or is an antiferromagnet in 124 of 135, missed measured ordered moments by 0.4 μB on average, and gave an order to 9 of 22 that really have none. Its competing phases and elements may have used any of our builds. Put on one zero, their energies agreed within 0.13 meV per atom in nine of ten, but about one magnetic run in fifty ended in another state."}, "notes": ["The moments are spins alone, and a site's is that within a sphere whose radius is about 0.4 of its atom's shortest bond.", "A label such as N1 counts that element's sites, in the structure's order.", "Without a U, the gap in r²SCAN+rVV10 of a compound with moments on an open d shell can be several times too narrow."], "caution": "Some of these results are doubtful; see the notes after them.", "structure": {"cell": {"a": 8.708, "b": 9.755, "c": 11.667, "alpha": 108.64, "beta": 96.82, "gamma": 115.21}, "sites": [["N", "2i", 0.011, 0.9496, 0.8214], ["N", "2i", 0.1896, 0.2409, 0.0557], ["N", "2i", 0.3795, 0.9402, 0.0939], ["H", "2i", -0.0007, 0.2945, -0.0066], ["H", "2i", 0.01, 0.8486, 0.4736], ["H", "2i", 0.0562, 0.6047, 0.6519], ["H", "2i", 0.1067, 0.8145, 0.2505], ["H", "2i", 0.219, 0.5926, 0.049], ["H", "2i", 0.2516, 0.109, 0.2383], ["H", "2i", 0.2596, 0.4902, 0.4469], ["H", "2i", 0.2745, 0.0039, 0.8641], ["H", "2i", 0.2831, 0.9408, 0.643], ["H", "2i", 0.3971, 0.2086, 0.1235], ["H", "2i", 0.4197, 0.9079, 0.3463], ["H", "2i", 0.4639, 0.2993, 0.846], ["Cu", "1a", 0, 0, 0], ["C", "2i", 0.0037, 0.5991, 0.2934], ["C", "2i", 0.0104, 0.8765, 0.5711], ["C", "2i", 0.0489, 0.5068, 0.348], ["C", "2i", 0.1401, 0.3467, 0.0362], ["C", "2i", 0.1361, 0.1019, 0.2677], ["C", "2i", 0.1406, 0.7435, 0.2932], ["C", "2i", 0.1439, 0.1411, 0.3954], ["C", "2i", 0.1585, 0.964, 0.7892], ["C", "2i", 0.1618, 0.9287, 0.6647], ["C", "2i", 0.1759, 0.4483, 0.7552], ["C", "2i", 0.2249, 0.5596, 0.4029], ["C", "2i", 0.2617, 0.5118, 0.0697], ["C", "2i", 0.3087, 0.196, 0.4806], ["C", "2i", 0.3167, 0.7963, 0.3478], ["C", "2i", 0.3298, 0.4865, 0.7956], ["C", "2i", 0.3605, 0.2968, 0.1107], ["C", "2i", 0.3615, 0.7055, 0.404], ["C", "2i", 0.4391, 0.5719, 0.1276], ["C", "2i", 0.4597, 0.2403, 0.5362], ["C", "2i", 0.4912, 0.463, 0.1498], ["O", "2i", 0.2341, 0.9226, 0.0372], ["O", "2i", 0.4341, 0.8458, 0.0398], ["O", "2i", 0.4647, 0.0517, 0.2036]], "relaxed_in": "r²SCAN+rVV10", "starting_structure": "a measured one from the Crystallography Open Database"}, "values": {"magnetic_order": "ferromagnetic", "kind_of_order_is_decided_in_this_method": false, "net_moment_μB_per_formula_unit": 1.0, "magnetisation_T": 0.014, "site_moments_μB": {"N1": 0.06, "N2": 0.06, "Cu": 0.63}}, "ground_state": {"method": "r²SCAN+rVV10", "program": "dft", "energy_above_hull_meV_per_atom": 427}, "notes_on_the_results": {"notes": ["The magnetic order is undecided, since the lowest states are too close to rank with confidence. One of them has opposed spins and no net moment, and the values are for another. The spins lie 8.7 Å or more apart and hardly couple, so they would be paramagnetic at all but the lowest temperatures.", "This is the lowest state found from nine collinear starts. With the full k-points, and relaxed only where that promised a gain, the best other state, in which the share of Cu–Cu pairs that are opposed is all at 8.71 Å, all at 9.75 Å and none at 11.67 Å, lies within 0.1 meV per Cu of it."]}}